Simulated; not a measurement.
{"formula": "BaAu3Sn", "space_group": "P4/nmm", "property": "optical response and colour of a metal", "method": {"name": "r²SCAN", "program": "dft", "known_error": "In our tests on 21 metals, its reflectance near 633 nm missed the measured one by 4 percentage points in the median, but by 19 to 28 in copper, TiN and AuAl₂, and in an earlier test by 38 in VN."}, "notes": ["The spectrum is that of independent particles, without local fields or spin–orbit coupling. The free electrons' damping isn't calculated, but taken as 0.1 eV. The transitions between bands are smeared by 0.1 eV, and their lifetimes, which would smooth peaks and dips, are left out.", "A reflectance is a flat surface's at normal incidence, and the colour is that of its mirror reflection in daylight. They and ε are means over polarisations. The film is free-standing and has that mean ε, and the sunlight is AM1.5G. The sphere is far smaller than the wavelength, and a value for a range is a mean over photon energy.", "r²SCAN puts the filled d bands of Au too high, so any transitions from them begin too low, in a true metal by some tenths of an eV.", "The lowest plasmon is taken as the first energy at which ε₁ rises through zero with an ε₂ under 2, or under 5 if that zero is sharp. The strongest peak of energy loss can lie far higher. Over 8 eV ε₁ often grazes zero, so the plasmon can be many eV wide, and another zero could have counted. Its energy hasn't been tested against measurement."], "values": {"unscreened_plasma_energy_of_free_electrons_eV": 4.64, "least_unscreened_plasma_energy_over_polarisations_eV": 4.19, "polarisation_of_plasmon_and_onset": "along c", "lowest_plasmon_eV": 10.13, "interband_onset_eV": null, "reflectance_percent": {"450 nm": 49, "550 nm": 50, "633 nm": 56, "650 nm": 57}, "permittivity_at_633_nm": {"ε1": -4.8, "ε2": 13}, "interband_ε2": {"0.5 eV": 27, "0.75 eV": 24, "1 eV": 27, "1.25 eV": 21, "1.5 eV": 19, "2 eV": 12, "3 eV": 8.4, "5 eV": 5.4}, "plasmonic_quality_−ε1/ε2_at_633_nm": 0.36, "colour_CIELAB": {"L*": 76, "a*": 3, "b*": 3, "C*": 4}, "sunlight_absorbed_by_an_opaque_piece_percent": 42, "daylight_through_a_10_nm_film_percent": 36, "width_of_hyperbolic_range_eV": 0.0, "absorption_of_a_small_sphere_in_water_um2_per_um3": {"400 to 700 nm": 24, "700 to 1350 nm": 6.7}, "mean_interband_ε2_from_800_to_2500_nm": 23}, "structure": {"origin_choice": 2, "cell": {"a": 6.732, "c": 5.676}, "sites": [["Ba", "2a", 0.75, 0.25, 0], ["Au", "2c", 0.25, 0.25, 0.2086], ["Au", "4e", 0, 0, 0.5], ["Sn", "2c", 0.25, 0.25, 0.7365]], "relaxed_in": "r²SCAN", "starting_structure": "a guess, made by putting other elements into a structure that a learned potential had relaxed, and scaling its cell"}, "ground_state": {"method": "r²SCAN", "program": "dft", "energy_above_hull_meV_per_atom": 13, "magnetic_order": "none"}, "notes_on_the_results": {"notes": ["The free electrons' plasma energy is 4.64 eV (4.2 across c and 5.4 along c). The plasmon is given for light polarised along c, where the crystal conducts best. That polarisation's ε₁ first rises through zero at 4.09 eV, but with an ε₂ of 4.7 that is too damped to count as a plasmon. With such a loss a zero counts only if its width is under a fifth of its energy, and this one's width is 1.79 eV. The lowest zero that is sharp, or has little loss, is the plasmon at 10.13 eV.", "For light polarised along c, the ε₂ of the transitions between bands is already over 1 at 0.3 eV, the lowest energy that is looked at, so no onset is given. A clear window, in which it stays under 1 just above the plasmon, is looked for only where the plasmon lies under 5 eV.", "At 633 nm, depending on the polarisation, it reflects 54% across c and 59% along c, a contrast of 5 points.", "The absorption of a small sphere of it in water has no strong, clear peak between 0.5 and 5 eV, but rises to 79 μm² per μm³ by 5 eV. The sphere's plasmon needs ε₁ near −3.5 and a small ε₂.", "From 4.10 eV to 4.99 eV, ε₁ is negative for one polarisation and positive for another, and that is the widest of several such stretches. But to count as hyperbolic it has to be larger in size than ε₂ in both, and no such range is 0.05 eV wide. Within that stretch it comes nearest at 4.32 eV, where ε is −0.95 + 5.4i across c and 0.91 + 5.4i along c."]}, "run_times": {"this_property": ["r²SCAN single point with independent-particle optics (10 atoms, 250 k-points, 164 bands, k·p interpolation between the k-points): 2.0 min on 4 vCPUs (Intel Xeon)."]}}